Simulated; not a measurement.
{"material": "amorphous Al₂O₃", "defect": "H in place of O", "method": "These results are calculated by density functional theory, in the hybrid HSE06 unless a key names another functional. The film is modelled by 6 periodic cells, with no surface, which were chosen from 8 for a low energy and a wide gap. First the learned potential PET-MAD-S 1.6 quenched them from the melt at about 60 K/ps, with springs to keep hot anions from pairing. r²SCAN then aged each by keeping whichever of over 100 local disturbances lowered it, and r²SCAN+rVV10 relaxed it to zero stress. Plain r²SCAN then relaxed its atoms once more. Each site is a random O atom of a cell. The film only relaxes about the defect, and isn't melted or annealed with it, so an impurity that was there during growth may be bonded otherwise. Our plane-wave PAW DFT code relaxed each charge at fixed volume and spin, first in r²SCAN (500 eV) from distorted starts and from the neighbouring charges' structures, and then in HSE06 (450 eV) from the best of those, at the k-point (¼, ¼, ¼), with Γ too for the band edges. Spin–orbit coupling and zero-point motion are left out. Charged cells have Kumagai and Oba's correction, and vertical levels that of Gake et al., both in our own code, with the film's dielectric constants from perturbation theory in r²SCAN, at Γ in one to three of its cells.", "known_error": "In our tests, mostly on vacancies, H and main-group guests in oxides and nitrides, a site's thermodynamic level in HSE06 moved by 0.05 eV in VASP at the same structures (root mean square), by 0.2 in a cell four times as large, and by 0.2 with 60% more starts, which moved a mean of six sites by 0.1. Most hardly moved, and a few by 1 eV or more. Those starts moved HSE06's vertical levels by 0.4 eV, and formation energies in both HSE06 and r²SCAN by 0.2, apart from two sites in Si₃N₄. Where we compared them, HSE06's gaps of such cells lay from about 1.5 eV under measured ones (SiO₂ and AlN) to about 1 over (Nb₂O₅), so whether a level near an edge is in a real film's gap isn't settled.", "check_against_measurements": "In HSE06, eleven vertical levels in amorphous oxides were 0.9 eV from measured absorption, photoemission and detrapping energies (root mean square), which misses our bar of 0.6, though an absorption also has the attraction that these leave out. The error in a change was 1.2 eV, against 2.1 for predicting none. HSE06's thermodynamic levels in two silicate glasses failed against redox potentials in melts: under 80% of pairs were in order, and changes were worse than predicting none. A melt compensates each charge and these cells don't, and the errors follow the defect's charge, by about 1 eV for each unit.", "definitions": "A level is the Fermi level at which two relaxed charges are equal in energy, whatever barrier lies between them. A vertical level keeps the atoms of its first charge, and has no attraction between electron and hole. Each method's edges are its own highest filled and lowest empty levels of the same cell with nothing added. They can be tail states, and they and the film's own traps can lie on the miscoordinated atoms that a fast quench leaves. U is the level at which a charge gains an electron less that at which it loses one. It is given only at sites where every carrier is on or beside the defect, so its mean needn't be the difference of the mean levels. A carrier counts as spread if under about half of it lies in a sphere of 15 atoms' volume. So small a cell can't hold a shallow, hydrogen-like state. A state with no unpaired electron is spin-restricted. Each method has its own state of each charge, which is the lowest that it found, except that one with a spread carrier has to be 0.7 eV lower to count, and one with a carrier trapped elsewhere 0.5 eV. Charges that weren't tried can be lower, as the film itself can trap further carriers. A bond is any contact within 0.45 Å of the covalent radii's sum that no third atom bridges at over 80°. Formation energies have the Fermi level at the method's own valence edge, and exchange atoms with H₂ molecules and O₂ molecules. They leave out what the glass itself gained, where undoing the defect shows a gain. An atom's spin or share is that in its Voronoi cell.", "charges_tried": ["+1", "0", "−1"], "site": "3 of 6", "place_angstrom": [6.82, 5.84, 10.0], "bonds_of_the_O_that_was_there_in_r2scan": "Al at 1.77, Al at 1.80, Al at 2.00 Å", "the_host_cells_atoms_by_number_of_bonds_in_r2scan": {"Al": {"4": 24, "5": 19, "6": 1}, "O": {"2": 4, "3": 59, "4": 3}}, "structure_before_relaxing_made_from_the_r2scan_host": {"lattice_angstrom": [[10.36, -0.039, 0.271], [-0.034, 10.699, -0.003], [0.277, 0.0, 10.578]], "positions_angstrom": {"Al1": [6.64, 3.49, 2.89], "Al2": [4.87, 0.6, 7.61], "Al3": [2.27, 4.06, 1.76], "Al4": [3.29, 3.56, 9.6], "Al5": [0.26, 8.84, 6.88], "Al6": [3.86, 2.22, 3.16], "Al7": [3.17, 7.87, 3.93], "Al8": [5.97, -0.2, 2.23], "Al9": [10.06, 8.43, 10.14], "Al10": [8.07, 2.17, 9.55], "Al11": [4.71, -0.04, 4.65], "Al12": [8.14, 10.13, 8.16], "Al13": [0.46, 6.26, 5.13], "Al14": [3.46, 5.35, 4.43], "Al15": [5.37, 5.02, 0.51], "Al16": [1.55, 4.8, 7.58], "Al17": [7.13, 4.72, 5.48], "Al18": [10.1, 0.79, 10.67], "Al19": [1.89, 7.46, 0.78], "Al20": [8.29, 7.27, 4.02], "Al21": [7.85, 9.95, 4.78], "Al22": [5.95, 6.98, 3.01], "Al23": [2.87, 0.37, 9.79], "Al24": [0.23, 5.87, 2.11], "Al25": [1.54, 1.74, 7.71], "Al26": [4.91, 2.13, 0.48], "Al27": [2.73, 7.64, 8.69], "Al28": [7.89, 6.03, 0.9], "Al29": [6.01, 8.45, 6.64], "Al30": [8.56, 1.35, 2.71], "Al31": [9.77, 3.57, 4.16], "Al32": [2.48, 9.98, 6.29], "Al33": [5.62, 10.11, 9.77], "Al34": [0.95, 1.42, 2.79], "Al35": [4.57, 7.96, 0.97], "Al36": [2.71, 10.08, 2.18], "Al37": [9.54, 3.67, 7.27], "Al38": [4.51, 5.61, 7.4], "Al39": [10.14, 9.27, 2.44], "Al40": [4.81, 3.06, 5.75], "Al41": [7.15, 7.49, 9.43], "Al42": [9.93, 0.85, 5.75], "Al43": [10.46, 4.06, 10.46], "Al44": [6.22, 3.58, 8.28], "O45": [9.73, 6.1, 3.99], "O46": [8.01, 3.18, 8.09], "O47": [0.76, 10.31, 5.93], "O48": [9.71, 9.16, 8.56], "O49": [5.12, 10.07, 6.33], "O50": [7.03, 6.0, 4.34], "O51": [5.39, 2.39, 2.24], "O52": [5.5, 8.72, 2.36], "O53": [8.98, 8.91, 3.73], "O54": [2.1, 6.56, 4.51], "O55": [1.24, 0.91, 9.28], "O56": [1.8, 3.81, 10.6], "O57": [6.08, 3.57, 4.6], "O58": [1.96, 5.85, 1.54], "O59": [8.75, 4.0, 5.64], "O60": [3.99, 3.88, 0.65], "O61": [2.33, 10.07, 0.54], "O62": [8.89, 0.64, 4.27], "O63": [9.52, 5.29, 1.0], "O64": [4.83, 7.33, 7.3], "O65": [8.72, 0.54, 9.47], "O66": [9.81, 9.76, 0.74], "O67": [3.24, 9.4, 4.8], "O68": [7.5, 0.5, 1.72], "O69": [4.52, 6.76, 4.11], "O70": [0.61, 4.18, 2.72], "O71": [6.48, 0.24, 8.48], "O72": [6.27, 4.9, 6.99], "O73": [6.35, -0.06, 4.04], "O74": [3.4, 4.04, 3.31], "O75": [10.36, 2.04, 7.15], "O76": [5.26, 6.37, 12.15], "O77": [8.5, 10.51, 6.46], "O78": [2.94, 0.8, 7.09], "O79": [3.82, 1.87, 9.85], "O80": [7.62, 7.09, 2.31], "O81": [2.41, 2.12, 2.14], "O82": [4.13, 1.72, 4.85], "O83": [1.13, 10.33, 2.92], "O84": [2.72, 6.01, 7.96], "O85": [10.08, 7.45, 6.29], "O86": [6.79, 4.61, 1.56], "O87": [3.88, 4.59, 5.97], "O88": [6.04, 8.53, 10.32], "O89": [5.19, 0.34, 0.63], "O90": [4.09, 0.24, 2.92], "O91": [7.08, 8.35, 5.21], "O92": [0.41, 2.14, 4.32], "O93": [2.04, 8.68, 7.39], "O94": [2.98, 8.29, 2.2], "O95": [10.09, 1.34, 1.84], "O96": [8.33, 3.04, 3.17], "O97": [6.45, 2.78, 9.97], "O98": [4.09, 10.17, 8.88], "O99": [7.21, 8.49, 7.98], "O100": [10.36, 4.52, 8.72], "O101": [8.67, 7.4, 10.3], "O102": [3.35, 7.56, -0.3], "O103": [0.7, 4.76, 6.04], "O104": [5.34, 2.32, 7.24], "O105": [2.33, 3.29, 8.04], "O106": [1.25, 7.65, 9.76], "O107": [4.68, 4.48, 8.83], "O108": [9.48, 2.62, 10.47], "O109": [10.73, 7.66, 2.03], "H110": [6.82, 5.84, 10.0]}}, "gap_in_hse06_ev": 5.53, "gap_in_r2scan_ev": 4.41, "levels": [{"charges": "+1/0", "above_valence_edge_in_hse06_ev": 5.15, "below_conduction_edge_in_hse06_ev": 0.38, "above_valence_edge_in_r2scan_ev": 4.21}, {"charges": "0/−1", "above_valence_edge_in_hse06_ev": 4.06, "below_conduction_edge_in_hse06_ev": 1.47, "above_valence_edge_in_r2scan_ev": 3.32, "notes_on_hse06": ["Here a carrier lies mainly on the film's atoms beyond the defect's first neighbours at charge −1, in a trap that the film has anyway or that the defect made."]}, {"charges": "+1/−1", "above_valence_edge_in_hse06_ev": 4.6, "below_conduction_edge_in_hse06_ev": 0.92, "above_valence_edge_in_r2scan_ev": 3.77, "notes_on_hse06": ["Here a carrier lies mainly on the film's atoms beyond the defect's first neighbours at charge −1, in a trap that the film has anyway or that the defect made."]}], "vertical_levels": [{"from_charge": "0", "to_charge": "+1", "above_valence_edge_in_hse06_ev": 3.39, "below_conduction_edge_in_hse06_ev": 2.14}], "states_in_hse06": [{"charge": "+1", "unpaired_electrons": 0, "lowest_of_the_charges_tried_at_fermi_levels": "below 4.60 eV", "formation_energy_in_hse06_ev": 1.67, "formation_energy_in_r2scan_ev": 2.71, "correction_included_in_hse06_ev": 0.15, "bonds_of_the_added_H": "Al at 1.64 Å", "other_minima": [{"uncorrected_energy_over_this_in_hse06_ev": 0.13, "unpaired_electrons": 0}], "unpaired_electrons_tried_in_either_method": [0], "starts": {"HSE06": 2, "r²SCAN": 12}, "largest_force_ev_per_angstrom": 0.034, "relaxed_positions_of_atoms_that_moved_over_0.15_angstrom": {"Al1": [6.67, 3.58, 2.74], "Al8": [5.97, -0.02, 2.21], "Al9": [9.91, 8.31, 10.19], "Al13": [0.66, 6.2, 5.15], "Al14": [3.66, 5.37, 4.37], "Al15": [5.3, 4.95, 0.23], "Al17": [7.3, 4.75, 5.6], "Al20": [8.71, 7.19, 4.45], "Al22": [6.18, 7.63, 3.41], "Al27": [2.57, 7.59, 8.76], "Al28": [7.86, 6.06, 1.25], "Al40": [5.01, 3.24, 5.77], "Al44": [6.2, 3.41, 8.27], "O45": [9.92, 5.84, 4.04], "O48": [9.58, 8.94, 8.55], "O50": [7.69, 6.36, 5.56], "O52": [5.63, 8.85, 2.25], "O54": [2.27, 6.54, 4.52], "O57": [6.15, 3.96, 4.43], "O59": [8.79, 3.78, 5.67], "O64": [4.85, 7.23, 7.16], "O68": [7.49, 0.63, 1.63], "O69": [4.68, 6.81, 3.97], "O70": [0.67, 4.06, 2.62], "O72": [6.12, 4.56, 6.9], "O73": [6.37, 0.13, 3.99], "O76": [5.6, 6.44, 11.66], "O80": [7.62, 6.75, 2.88], "O82": [4.33, 1.87, 4.86], "O85": [10.13, 7.56, 5.91], "O86": [6.82, 4.56, 1.24], "O91": [6.68, 8.52, 4.92], "O101": [8.43, 7.29, 10.49], "O106": [1.13, 7.57, 9.85], "O107": [4.77, 4.53, 8.98], "H110": [6.66, 5.91, 9.3]}}, {"charge": "0", "unpaired_electrons": 1, "carriers": "on or beside the defect", "formation_energy_in_hse06_ev": 6.82, "formation_energy_in_r2scan_ev": 6.92, "bonds_of_the_added_H": "Al at 1.65, Al at 1.90 Å", "atoms_with_most_spin": [{"atom": "Al41", "spin": 0.46, "from_the_added_atom_angstrom": 1.9, "bonds": "O at 1.82, O at 1.84, H at 1.90, O at 1.90 Å"}, {"atom": "H110", "spin": 0.15}], "unpaired_electrons_tried_in_either_method": [1], "starts": {"HSE06": 1, "r²SCAN": 21}, "largest_force_ev_per_angstrom": 0.035, "relaxed_positions_of_atoms_that_moved_over_0.15_angstrom": {"Al8": [5.97, 0.03, 2.19], "Al9": [9.9, 8.31, 10.19], "Al14": [3.6, 5.4, 4.39], "Al15": [5.28, 5.16, 0.67], "Al17": [7.3, 4.73, 5.62], "Al20": [8.58, 7.24, 4.4], "Al22": [6.04, 7.52, 3.21], "Al27": [2.59, 7.59, 8.76], "Al28": [7.97, 6.07, 1.26], "Al29": [5.96, 8.36, 6.47], "Al40": [5.01, 3.24, 5.79], "Al41": [7.1, 7.36, 9.16], "Al44": [6.15, 3.43, 8.29], "O45": [9.86, 5.88, 4.03], "O48": [9.58, 8.95, 8.56], "O50": [7.68, 6.35, 5.56], "O52": [5.61, 8.94, 2.21], "O57": [6.18, 3.92, 4.45], "O59": [8.8, 3.77, 5.66], "O64": [4.82, 7.23, 7.13], "O68": [7.51, 0.67, 1.62], "O69": [4.62, 6.87, 4.15], "O72": [6.1, 4.54, 6.86], "O73": [6.37, 0.17, 3.98], "O76": [5.44, 6.56, 12.26], "O80": [7.63, 6.82, 2.83], "O82": [4.31, 1.89, 4.85], "O85": [10.12, 7.59, 5.96], "O86": [6.83, 4.66, 1.43], "O88": [6.05, 8.49, 10.17], "O91": [6.71, 8.48, 4.81], "O99": [7.13, 8.56, 7.79], "O101": [8.45, 7.27, 10.5], "H110": [6.21, 5.85, 9.9]}}, {"charge": "−1", "unpaired_electrons": 0, "carriers": "some trapped elsewhere in the film", "lowest_of_the_charges_tried_at_fermi_levels": "above 4.60 eV", "formation_energy_in_hse06_ev": 10.88, "formation_energy_in_r2scan_ev": 10.24, "correction_included_in_hse06_ev": 0.43, "bonds_of_the_added_H": "Al at 1.61, Al at 1.82 Å", "shortest_new_or_shortened_unbridged_contacts_between_the_films_cations": ["Al1–Al15 at 2.56 Å"], "trapped_pairs": [{"what": "a pair of electrons", "mainly_on": [{"atom": "Al1", "share": 0.34, "from_the_added_atom_angstrom": 5.7, "bonds": "O at 1.82, O at 1.83, O at 1.84, Al at 2.56 Å"}, {"atom": "Al15", "share": 0.24, "from_the_added_atom_angstrom": 3.2, "bonds": "O at 1.74, O at 1.80, O at 1.84, Al at 2.56 Å"}]}], "other_minima": [{"uncorrected_energy_over_this_in_hse06_ev": 0.55, "unpaired_electrons": 0, "carriers": "on or beside the defect"}, {"uncorrected_energy_over_this_in_hse06_ev": 1.42, "unpaired_electrons": 0, "carriers": "on or beside the defect"}], "unpaired_electrons_tried_in_either_method": [0, 2], "starts": {"HSE06": 4, "r²SCAN": 37}, "largest_force_ev_per_angstrom": 0.017, "relaxed_positions_of_atoms_that_moved_over_0.15_angstrom": {"Al15": [5.54, 4.88, 0.87], "Al28": [8.08, 6.25, 0.82], "Al38": [4.64, 5.7, 7.45], "Al41": [6.94, 7.3, 9.35], "O64": [4.7, 7.32, 6.76], "O86": [6.77, 5.63, -0.21], "O101": [8.6, 7.48, 10.15], "H110": [5.66, 6.56, 8.7]}}]}